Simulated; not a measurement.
{"formula": "LaPd5Si2", "space_group": "Immm", "property": "surface energy and work function", "of": {"face": "(1 0 0)", "termination": "LaPd5Si2, with LaPd5Si2 at 1.97 Å beneath it as cut"}, "method": {"name": "r²SCAN on a slab", "program": "dft", "known_error": "In our r²SCAN tests, work functions were 0.2 eV too low on average and up to 0.7 (37 faces of 16 crystals), and five elements' mean surface energies within 21% of measurement; compounds' are untested."}, "notes": ["The surface stress is rough: in our test on one face of a metal, it went from 0.8 to 1.9 N/m with the mesh and the thickness.", "The slab is bare and stoichiometric. A learned potential (PET-OMat) chose its cut and starting positions, from which r²SCAN relaxed it. A reconstruction may have been missed, and no other thickness was tried."], "structure": {"cell": {"a": 3.95, "b": 7.029, "c": 9.798}, "sites": [["La", "2a", 0, 0, 0], ["Pd", "2d", 0.5, 0, 0.5], ["Pd", "8l", 0, 0.1948, 0.3466], ["Si", "4j", 0.5, 0, 0.2587]], "relaxed_in": "r²SCAN", "starting_structure": "a calculated one from the Open Quantum Materials Database", "slab": {"atoms": 48, "thickness_A": 11.9, "surface_cell": {"a": 7.03, "b": 9.8, "gamma": 90.0}}}, "values": {"surface_energy_J_per_m2": 1.39, "work_function_eV": 4.15, "tensile_surface_stress_averaged_over_directions_N_per_m": 1.7, "outer_atoms_move_out_from_slab_middle_A": {"Pd": -0.12, "La": -0.07, "Si": 0.06}}, "ground_state": {"method": "r²SCAN", "program": "dft", "energy_above_hull_meV_per_atom": 26, "magnetic_order": "none"}, "notes_on_the_results": {"notes": ["The cut breaks 17.4 Pd–Pd (2.83 to 2.84 Å), 11.6 La–Pd (3.28 Å), 11.6 Pd–Si (2.55 Å), 5.8 La–Si (3.21 Å) and 2.9 La–La (3.95 Å) bonds per nm², for the two new faces together."]}, "run_times": {"this_property": ["The learned potential PET-OMat, first guess at the structure, which DFT may not use (8 atoms): 10 s on 4 vCPUs (AMD EPYC).", "The learned potential PET-OMat, screening and relaxations of candidate slabs, 3 runs (at most 112 atoms): from 34 s (1 face) to 3.8 min (13 faces) on 16 vCPUs, summing to 5.3 min.", "r²SCAN relaxation in a fixed cell, 4 runs (cell with vacuum, 5 steps): from 42 s (40 atoms, 36 k-points) to 1.7 min (24 atoms, 60 k-points) on 16 vCPUs, summing to 4.0 min.", "r²SCAN single point, 8 runs: from 14 s (8 atoms, 1,664 k-points) to 1.7 min (24 atoms, 196 k-points, cell with vacuum) on 16 vCPUs, summing to 8.0 min.", "Together these used 4.6 vCPU-hours.", "These runs were for 4 cuts of its faces together."]}}